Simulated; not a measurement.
{"formula": "MnCoZn2", "space_group": "I4/mmm", "property": "Bader charges", "method": {"name": "r²SCAN, with Bader's analysis of the density", "program": "our DFT code", "known_error": "In our tests on over 100 crystals, our DFT code's and VASP's mean charges of an element differed by 0.01 e in the median, and by about 0.3 e at most, in perchlorates, where our DFT code's match a calculation with all the electrons."}, "notes": ["Sites are numbered by element in the order of the structure's list, and are given only where an element's atoms differ by 0.05 e or more.", "A Bader charge is not an oxidation state: in a salt it's usually smaller, and in an alloy it also counts how the atoms share the space.", "Our own script averages the atoms' charges, and gives any maximum of the density on a bond between two like atoms of a non-metal or metalloid to those atoms.", "Electrons between the atoms, as in an electride, count as an atom's unless the density has a maximum there.", "The remaining notes are on the crystal's structure and ground state.", "r²SCAN puts the magnetic metals Cr, Fe and Co too low in energy beside many of their compounds, so one that has been made can seem unstable, most of all where that element is among its competing phases.", "r²SCAN can give a metal moments that are too large, or that the real one lacks, and can choose the wrong order."], "structure": {"cell": {"a": 4.198, "c": 11.633}, "sites": [["Mn", "4e", 0, 0, 0.1346], ["Co", "4d", 0, 0.5, 0.25], ["Zn", "4c", 0, 0.5, 0], ["Zn", "4e", 0, 0, 0.364]], "relaxed_in": "r²SCAN", "starting_structure": "a calculated one from the Alexandria database"}, "values": {"mean_charges_e": {"Mn": 0.42, "Co": -0.3, "Zn": -0.06}, "charges_of_unlike_sites_e": {"Zn1": -0.16, "Zn2": 0.05}, "mean_basin_volumes_Å3": {"Mn": 11.9, "Co": 12.8, "Zn": 13.3}}, "ground_state": {"method": "r²SCAN", "program": "our DFT code", "energy_above_hull_meV_per_atom": 10, "magnetic_order": "antiferromagnetic"}, "notes_on_the_results": {"notes": ["The remaining notes are on the crystal's structure and ground state.", "The crystal lies 10 meV per atom above another structure of this formula, one from Alexandria in space group I4/mmm too but with its atoms arranged differently."]}, "run_times": {"this_property": ["Our DFT code, r²SCAN single point with Bader charges (16 atoms, 432 k-points, spin-polarised): 31 s on 16 vCPUs (AMD EPYC)."]}}